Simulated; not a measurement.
{"formula": "ZrGeO4", "space_group": "I4_1/a", "property": "point defect", "of": {"defect": "Al on Zr's site"}, "method": {"name": "r²SCAN supercell at one k-point, searched from several starting structures in PBEsol, corrected for its size, and set against HSE06's band edges", "program": "VASP 6.6.1, with our DFT code for the band edges and the permittivity, and pydefect 0.10.1 for the correction", "known_error": "Twenty-four acceptors' levels were 0.26 eV from measured ones on average, and mostly too deep; formation energies were 0.5 eV off for Schottky and Frenkel pairs, nearly all in halides, and a like calculation of neutral oxygen vacancies was 0.8 eV off."}, "notes": ["Charges from +3 to −1 were calculated, in a supercell of 96 atoms whose images lie 9.7 Å apart. There, at one mean-value k-point, away from Γ, VASP relaxed 15 defect structures with PBEsol, and then, with r²SCAN, the best at each charge that the defect held. A relaxation stops, often at its first step in the second functional, once it is predicted to gain under 4 meV more in the first or 8 meV in the second, and that gain is counted. One that runs out of steps may have up to 50 meV left. The size correction (after Kumagai and Oba) uses a static permittivity of 14.5 to 18.4 by axis.", "This Al has no valence electron left to give once the defect's charge is −1, so at +3 the further holes are on the host's atoms, some of which may have formed a new bond. Only the nearest neighbours are listed, so longer bonds may be left out. HSE06 often makes so wide a gap too narrow, by a few tenths of an eV or, in the widest, by over 2 eV, so levels may lie further from one edge or both than is given, and one just inside the true gap may be missed. The edges' error also passes into the formation energies of charged states, and of those with a shallow or localised carrier.", "The remaining notes are on the crystal's structure and ground state.", "The gap in r²SCAN is typically 20 to 30% too narrow, by our tests."], "values": {"host_band_gap_eV": 5.78, "stable_charges": [3, -1], "further_charges_may_be_stable": true, "transition_levels": [{"charges": "+3/-1", "above_valence_band_eV": 1.16, "below_conduction_band_eV": 4.61}], "formation_energy_with_fermi_level_at_valence_band_top_eV": {"+3": 0.04, "+2": 1.24, "+1": 2.54, "-1": 4.69}, "formation_energy_with_fermi_level_in_mid_gap_eV": 1.8, "growth_for_these_energies": {"favours_the_defect": "most", "chemical_potentials_from_elements_at_0_K_eV": {"Al": -6.67, "Zr": -9.15}, "in_equilibrium_with": ["O₂ gas at 1000 K and 1 bar", "solid GeO₂ from the Materials Project", "solid Al₂GeO₅ (structure by analogy)"]}}, "structure": {"origin_choice": 2, "cell": {"a": 4.872, "c": 10.595}, "sites": [["Zr", "4a", 0, 0.25, 0.125], ["Ge", "4b", 0, 0.25, 0.625], ["O", "16f", 0.172, 0.0166, 0.2935]], "relaxed_in": "r²SCAN", "starting_structure": "a measured one from the Crystallography Open Database"}, "ground_state": {"method": "r²SCAN", "program": "our DFT code", "energy_above_hull_meV_per_atom": 0, "magnetic_order": "none"}, "notes_on_the_results": {"notes": ["Aligned by the mean electrostatic potential, HSE06's valence-band top lies 0.79 eV below r²SCAN's, and its conduction-band bottom 0.38 eV above r²SCAN's, whose gap is 4.60 eV with the supercell's settings. Unless it is said below, a deep level stays put while those edges move, so its depth changes by that edge's shift.", "The level (+3/−1) takes more than one electron at once (negative U), and there the charge +2 lies 0.04 eV higher, +1 lies 0.18 eV higher and 0 lies 0.01 eV higher with its hole self-trapped (and its self-interaction taken out).", "At a charge of −1, it has 6 O at 1.94 to 2.07 Å, where Zr had 8 O at 2.14 to 2.28 Å (of which 2 O are now 2.62 Å away), and lies 0.3 Å off the site. At a charge of +3, it has 6 O at 1.82 to 2.00 Å, where Zr had 8 O at 2.14 to 2.28 Å (of which 2 O are now 2.77 Å away), and lies 0.6 Å off the site, and one O atom has moved 1.3 Å off its site.", "At a charge of +1 it or the atoms near it can rearrange, but the best such structure that was found misses being stable by 0.18 eV where it comes nearest: it has 6 O at 1.87 to 2.00 Å, where Zr had 8 O at 2.14 to 2.28 Å (of which 2 O are now 2.79 to 2.90 Å away), and lies 0.5 Å off the site, and one O atom has moved 1.4 Å off its site.", "The following capture's numbers are only for information, and aren't settled, since one of its two states is never stable. At a charge of 0 the defect can capture an electron from the conduction-band bottom, which frees 4.62 eV. The atoms then move, by 2.5 amu^½ Å in mass-weighted distance, and give 1.08 eV to phonons, so the emission peaks at 3.55 eV. Of that relaxation, 0.32 eV is the correction for the cell's size, mostly for the ions' polarisation beyond it. The motion and its forces are only those within the cell. By the forces that set off that motion, the phonons' mean energy is 62 meV, and so the Huang–Rhys factor is 17. That makes the band 0.61 eV wide at half its height in the cold, and 0.67 eV at 300 K. The two states' parabolas cross 2.9 eV up, which is the classical barrier to capture without light. Any error in HSE06's gap passes into these energies. This capture is at the level (0/−1), 1.15 eV above the valence-band top and 4.62 eV below the conduction-band bottom. That isn't among the levels above, since the state at a charge of 0 misses being stable by 0.01 eV where it comes nearest. In that state the hole traps itself. 68% of its orbital is on one O, with 14% on another O nearby. The first O's bond to Ge, of 1.79 Å, lengthens by 0.08 Å, its bond to Al, of 2.06 Å, lengthens by 0.17 Å, and its bond to Zr, of 2.30 Å, lengthens by 0.14 Å.", "With the Fermi level at the valence-band top, the formation energy is 3.54 eV at a charge of 0. By these runs that charge is never stable.", "O₂ is taken as no richer than at 1000 K and 1 bar, and all else is at 0 K. With the Fermi level less than 1.09 eV below the conduction-band bottom its energy is below zero, so it would form until it had pushed the Fermi level back."]}, "run_times": {"this_property": ["Our DFT code, r²SCAN single point (12 atoms, 75 k-points): 4 s on 4 vCPUs (Intel Xeon).", "Our DFT code, HSE06 single point with band energies (12 atoms, 4×4×4 k-mesh, bands at 4 k-points): 38 s on 16 vCPUs (AMD EPYC).", "Our DFT code, r²SCAN single point with band energies (12 atoms, 147 k-points, bands at 4 k-points): 8 s on 4 vCPUs (AMD EPYC).", "Our DFT code, r²SCAN DFPT Γ-point phonons, permittivity and Born charges with their ground state (12 atoms, 75 k-points, further k-points of its own for the field's response): 14 s on 16 vCPUs (AMD EPYC).", "pydefect, finite-size charge corrections, 26 runs: 2 to 5 s each on 4 vCPUs (AMD EPYC), summing to 66 s.", "Its runs, timed or not, include those on the perfect crystal, and any on an element, but not those behind its hull of competing phases."]}}